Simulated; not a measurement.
{"formula": "C16H14N4O6", "space_group": "C2/c", "property": "orbital make-up of the electronic states", "method": {"name": "r²SCAN+rVV10, with Löwdin's projections of the states", "program": "our DFT code", "known_error": "In our tests on 61 crystals, our DFT code and VASP agreed within 0.05 eV on a centre and 1 point on a share nine times in ten, but another choice of orbitals often changes a share by 10 to 60% of itself, and typically moves a centre by 0.1 eV, or by 0.3 for an early metal's d and 0.7 for a metal's p."}, "notes": ["Our DFT code projects the states on free atoms' orbitals, made orthogonal by Löwdin's method, and our own script averages over energy, so counts and shares are approximate.", "A shell's centre is the mean energy of the middle 80% of its filled states, over all its element's atoms, and its marks are the means around their 10% and 90% points. Its count includes its share of the bonds, so a formally empty shell has one too.", "Energies are from the valence-band top, and states are counted down to −12 eV. A shell may have gaps between its marks, so its centre is a mean and needn't be a level. Weight in a distant band can pull a mark far out, and the centre too.", "The shares of the highest filled and the lowest empty state are means over any states that are degenerate with them. Those within 0.3 eV can differ, since a flatter band nearby can outweigh that state.", "The rest of the states lies in shells that aren't named, such as most elements' outer s, or in no orbital, as between the atoms."], "caution": "Some of these results are doubtful; see the notes after them.", "structure": {"cell": {"a": 11.36, "b": 10.538, "c": 12.315, "beta": 104.85}, "sites": [["C", "8f", 0.0206, 0.2244, 0.199], ["C", "8f", 0.0212, 0.3638, 0.1976], ["C", "8f", 0.117, 0.3147, 0.9174], ["C", "8f", 0.1223, 0.093, 0.9002], ["C", "8f", 0.1481, 0.3306, 0.8169], ["C", "8f", 0.1516, 0.1032, 0.7986], ["C", "8f", 0.1644, 0.2233, 0.7557], ["C", "8f", 0.1952, 0.2301, 0.6441], ["H", "8f", 0.0803, 0.1835, 0.0355], ["H", "8f", 0.0994, 0.3923, 0.9687], ["H", "8f", 0.1097, 0.0032, 0.9384], ["H", "8f", 0.1344, 0.4151, 0.6171], ["H", "8f", 0.158, 0.4262, 0.7886], ["H", "8f", 0.1606, 0.0192, 0.7509], ["H", "8f", 0.2011, 0.3492, 0.5159], ["O", "8f", 0.0464, 0.1396, 0.1366], ["O", "8f", 0.0469, 0.4441, 0.1336], ["O", "8f", 0.2338, 0.1337, 0.6068], ["N", "8f", 0.1053, 0.1978, 0.956], ["N", "8f", 0.1785, 0.3414, 0.5911]], "relaxed_in": "r²SCAN+rVV10", "starting_structure": "a measured one from the Crystallography Open Database"}, "values": {"filled_shells": {"C 2p": {"electrons_per_atom": 2.4, "centre_eV": -6.19, "lower_mark_eV": -9.7, "upper_mark_eV": -2.7}, "H 1s": {"electrons_per_atom": 0.6, "centre_eV": -7.73, "lower_mark_eV": -10.7, "upper_mark_eV": -5.0}, "O 2p": {"electrons_per_atom": 4.7, "centre_eV": -4.18, "lower_mark_eV": -7.9, "upper_mark_eV": -1.2}, "N 2p": {"electrons_per_atom": 3.5, "centre_eV": -6.67, "lower_mark_eV": -10.6, "upper_mark_eV": -2.3}}, "shares_within_0.3_eV_of_the_valence_band_top_percent": {"O 2p": 67, "C 2p": 26, "N 2p": 2, "H 1s": 2, "the rest": 4}, "shares_within_0.3_eV_of_the_conduction_band_bottom_percent": {"C 2p": 66, "N 2p": 22, "O 2p": 8, "the rest": 3}, "shares_of_the_highest_filled_state_percent": {"O 2p": 67, "C 2p": 25, "N 2p": 2, "H 1s": 2, "the rest": 4}, "shares_of_the_lowest_empty_state_percent": {"C 2p": 67, "N 2p": 18, "O 2p": 11, "the rest": 3}}, "ground_state": {"method": "r²SCAN+rVV10", "program": "our DFT code", "energy_above_hull_meV_per_atom": 230, "magnetic_order": "none"}, "notes_on_the_results": {"notes": ["What a shell has below the lowest energy that is counted, as in the 2s bands of N, O and F, is left out, so its count can be short. That limit may run through a band here, so the marks and centres of H 1s and N 2p may depend on it.", "The remaining notes are on the crystal's structure and ground state.", "Its volume ends 6% smaller than in the measured structure from which it began. The calculation leaves out thermal and zero-point expansion.", "In our tests on crystals of molecules, so narrow a gap in r²SCAN+rVV10 was typically 25 to 40% narrower than HSE06's, which may itself be too narrow."]}, "run_times": {"this_property": ["Our DFT code, r²SCAN+rVV10 single point with density of states (80 atoms, 48 k-points, 320-point k-mesh for the density of states): 3.5 min on 16 vCPUs (Intel Xeon)."]}}